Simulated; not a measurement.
{"formula": "Na4GaCr3O8", "space_group": "R-3m", "property": "magnetic ground state among collinear orders", "method": {"name": "r²SCAN+U (U = 1 eV on Cr)", "program": "dft", "known_error": "On oxides and halides with a U in our tests, it told rightly whether a magnet has a net moment or is an antiferromagnet in 158 of 184, missed measured ordered moments by 0.3 μB on average, and gave an order to 10 of 11 that really have none. Its competing phases and elements may have used any of our builds. Put on one zero, their energies agreed within 0.13 meV per atom in nine of ten, but about one magnetic run in fifty ended in another state."}, "notes": ["The moments are spins alone, and a site's is that within a sphere whose radius is about 0.4 of its atom's shortest bond.", "In our tests on oxides, the gap in r²SCAN with a U missed measured ones by 0.5 eV on average, and was about as often too wide as too narrow."], "caution": "Some of these results are doubtful; see the notes after them.", "structure": {"cell": {"a": 5.962, "c": 15.888}, "sites": [["Na", "3a", 0, 0, 0], ["Na", "9e", 0.5, 0, 0], ["Ga", "3b", 0, 0, 0.5], ["Cr", "9d", 0.5, 0, 0.5], ["O", "6c", 0, 0, 0.2329], ["O", "18h", 0.1663, 0.8337, 0.5662]], "relaxed_in": "r²SCAN+U (U = 1 eV on Cr)", "starting_structure": "a calculated one from the Alexandria database"}, "values": {"magnetic_order": "antiferromagnetic", "kind_of_order_is_decided_in_this_method": false, "net_moment_μB_per_formula_unit": 0.0, "site_moments_μB": {"Cr": [2.46, -2.46]}, "list_of_orders": [{"order": "the ground state's order (spins opposed in 2/3 of the Cr–Cr pairs at 2.99 Å, 1/3 at 5.18 Å and 1/3 at 5.56 Å)", "energy_meV_per_magnetic_atom": -9.0}, {"order": "spins opposed in 2/3 of the Cr–Cr pairs at 2.99 Å, 1/3 at 5.18 Å and 2/3 at 5.56 Å", "energy_meV_per_magnetic_atom": -9.0}, {"order": "spins opposed in 2/3 of the Cr–Cr pairs at 2.99 Å, 2/3 at 5.18 Å and 1/3 at 5.56 Å", "energy_meV_per_magnetic_atom": -8.0}, {"order": "spins opposed in 2/3 of the Cr–Cr pairs at 2.99 Å, 2/3 at 5.18 Å and 2/3 at 5.56 Å", "energy_meV_per_magnetic_atom": -7.8}, {"order": "parallel spins", "energy_meV_per_magnetic_atom": 0}]}, "ground_state": {"method": "r²SCAN+U", "program": "dft", "energy_above_hull_meV_per_atom": 6}, "notes_on_the_results": {"notes": ["By their coarse meshes of k-points, the list's energies can be several meV off.", "The magnetic order is undecided, since the lowest states are too close to rank with confidence. One of them has a net moment of 3.0 μB per formula unit, and the values are for another. Spins are opposed in 2/3 of the Cr–Cr pairs at 2.98 Å. The spins form (110) layers 1.5 Å apart, two up and two down.", "This is the lowest state found from eight collinear starts. The list's distances and energies, per Cr, are from rougher runs with fewer k-points, on the structure relaxed from parallel spins. With the two compared states relaxed and with the full k-points, this state lies 11.8 meV per Cr below parallel spins. The list leaves out further states, from −6.4 up.", "In its magnetic order, a distortion shifts atoms by up to 0.01 Å, which is averaged out in the structure that is given."]}}